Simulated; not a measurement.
{"formula": "GdBi2O4Cl", "space_group": "P4/mmm", "property": "altermagnetism and spin splitting", "method": {"name": "r²SCAN", "program": "dft", "known_error": "Its classing of a given order agreed with a second analysis for all 137 antiferromagnets in our tests, so it is as sure as the calculated order and structure."}, "notes": ["In the calculated order, spins are opposed in all of the Gd–Gd pairs at 3.88 Å and in none at 5.49 Å. The real crystal's pattern can be another.", "The values leave out spin–orbit coupling.", "The remaining notes are on the crystal's structure and ground state.", "The gap in r²SCAN is typically 20 to 30% too narrow, by our tests.", "With spin–orbit coupling a gap in r²SCAN is usually too narrow, so it needn't be nearer the real one than the gap without.", "r²SCAN can choose the wrong magnetic order, or give one to a crystal that really has none."], "values": {"is_altermagnet": false, "largest_spin_moment_within_a_sphere_μB": 6.89}, "structure": {"cell": {"a": 3.885, "c": 9.02}, "sites": [["Gd", "1a", 0, 0, 0], ["Bi", "2h", 0.5, 0.5, 0.2787], ["O", "4i", 0, 0.5, 0.157], ["Cl", "1b", 0, 0, 0.5]], "relaxed_in": "r²SCAN", "starting_structure": "a measured one from the Crystallography Open Database"}, "ground_state": {"method": "r²SCAN", "program": "dft", "energy_above_hull_meV_per_atom": 0, "magnetic_order": "antiferromagnetic"}, "notes_on_the_results": {"notes": ["It isn't an altermagnet, since a translation takes one spin's atoms to the other's, which makes the two spins' bands the same at every k-point. None of the orders that were searched is one."]}}